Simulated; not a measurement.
{"formula": "SrIrTeO6", "space_group": "P312", "property": "surface energy and band edges", "of": {"face": "(0 0 0 1)", "termination": "half a plane of Sr, with 3 O at 1.61 Å beneath it as cut"}, "method": {"name": "r²SCAN on a slab, with HSE06 for the band edges that are marked so", "program": "dft", "known_error": "Magnets with a gap are untested, and on ten faces of other crystals ionisation energies were on average 0.8 eV too low in r²SCAN and 0.4 eV off in HSE06, and up to 1.7 and 1.1 too low."}, "notes": ["The slab was started in the crystal's magnetic order, and no other was tried at the face.", "The moments are sizes, for each element's outermost atoms, however deep those lie. Each is within a sphere whose radius is about 0.4 of its atom's shortest bond, so a change in that bond at the face changes the value by that alone.", "The cut leaves half of one plane on each side, and a face that ends in a whole plane can have very different values.", "The cut breaks 12.5 Sr–O (2.51 to 2.56 Å) bonds per nm², for the two new faces together.", "The slab's atoms weren't shaken in DFT, so any distortion that orders the orbitals at the face may have been missed. In our tests with a U on six faces whose ions have a choice of orbitals, shaking lowered two surface energies, by 12 and 23%.", "The slab is bare and stoichiometric. A learned potential (PET-OMat) chose its cut and starting positions, from which r²SCAN relaxed it, with its middle held. A reconstruction may have been missed.", "The values leave out spin–orbit coupling.", "The remaining notes are on the crystal's structure and ground state.", "The magnetic orders were compared without spin–orbit coupling, which is strong on Ir, and can change which is lowest.", "r²SCAN can choose the wrong magnetic order, or give one to a crystal that really has none."], "caution": "The crystal's structure or ground state is in some doubt; see the notes after the results.", "structure": {"cell": {"a": 5.256, "c": 5.368}, "sites": [["Sr", "1a", 0, 0, 0], ["Ir", "1d", "1/3", "2/3", 0.5], ["Te", "1f", "2/3", "1/3", 0.5], ["O", "6l", 0.3753, 0.0071, 0.7008]], "relaxed_in": "r²SCAN", "starting_structure": "a calculated one, made by putting other elements into a structure from the Materials Project or the Crystallography Open Database and relaxing it with the learned potential PET-OMat", "slab": {"atoms": 72, "thickness_A": 21.5, "surface_cell": {"a": 5.32, "b": 9.0, "gamma": 90.0}}}, "values": {"surface_energy_J_per_m2": 0.88, "ionisation_energy_eV": 2.96, "electron_affinity_eV": 2.54, "ionisation_energy_hse06_eV": 3.83, "electron_affinity_hse06_eV": 2.08, "gap_at_face_eV": 0.43, "tensile_surface_stress_averaged_over_directions_N_per_m": -1.0, "outer_atoms_move_out_from_slab_middle_A": {"Sr": -0.47}, "moment_within_spheres_of_topmost_atoms_μB": {"Ir": 0.43}, "their_moment_within_spheres_in_the_crystal_μB": {"Ir": 0.46}}, "ground_state": {"method": "r²SCAN", "program": "dft", "energy_above_hull_meV_per_atom": 28, "magnetic_order": "antiferromagnetic", "kind_of_order_is_decided_in_this_method": false}, "notes_on_the_results": {"notes": ["Another cut of this face gives 1.18 J/m².", "The remaining notes are on the crystal's structure and ground state.", "The magnetic order is undecided, since the lowest states are too close to rank with confidence.", "A distortion to a lower symmetry strains the crystal by up to 1.5% and shifts atoms by up to 0.05 Å, which is averaged out in the structure that is given.", "Without a U, the gap in r²SCAN of a compound with moments on an open d shell can be several times too narrow."]}, "run_times": {"this_property": ["The learned potential PET-OMat, first guess at the structure, which DFT may not use (18 atoms): 9 s on 4 vCPUs (AMD EPYC).", "The learned potential PET-OMat, screening and relaxations of candidate slabs, 5 runs: from 63 s (at most 96 atoms, 1 face) to 4.6 min (at most 96 atoms, 8 faces) on 16 vCPUs, summing to 13 min.", "r²SCAN single point, 22 runs (spin-polarised): from 23 s (18 atoms, 120 k-points) to 14 min (90 atoms, 44 k-points, cell with vacuum) on 16 vCPUs, summing to 73 min.", "r²SCAN relaxation in a fixed cell, 11 runs (spin-polarised, cell with vacuum): from 78 s (54 atoms, 15 k-points, 7 steps) to 12 min (90 atoms, 21 k-points, 8 steps) on 16 vCPUs, summing to 51 min.", "HSE06 single point with band energies (18 atoms, 30 k-points, bands at 4 k-points, spin-polarised): 51 s on 16 vCPUs (AMD EPYC).", "r²SCAN single point with band energies (18 atoms, 30 k-points, bands at 1 k-point, spin-polarised): 18 s on 4 vCPUs (AMD EPYC).", "r²SCAN single point with band energies, 3 runs (spin-polarised): from 16 s (18 atoms, 75 k-points, bands at 1 k-point) to 8.3 min (72 atoms, 77 k-points, bands at 22 k-points, cell with vacuum) on 16 vCPUs, summing to 13 min.", "HSE06 single point, 4 runs (spin-polarised, cell with vacuum): from 4.4 min (36 atoms, 12 k-points) to 9.2 min (54 atoms, 8 k-points) on 16 vCPUs (AMD EPYC), summing to 26 min.", "Together these used 47 vCPU-hours.", "These runs were for 4 cuts of its faces together."]}}